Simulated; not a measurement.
{"formula": "TlSbO3", "space_group": "R-3", "property": "large polarons", "method": {"name": "r²SCAN+rVV10, by Fröhlich's model and Feynman's solution of it, from the band masses, the Born charges and the vibrations at Γ, with the response to a field in r²SCAN", "program": "dft", "known_error": "In our tests on six simple semiconductors and halides, the electrons' coupling lay within 20% of the value that follows from measurements in five (listed by Devreese, arXiv:cond-mat/0004497) and was half of it in CuCl (whose measured phonon we took from memory), and holes, edges of d or f bands and compounds of Pb, Bi or Po weren't tested."}, "notes": ["Spin–orbit coupling is left out. Where an edge is made of the levels of Tl or Sb, other than s levels, it can change that carrier's mass severalfold, and the other values change with the mass.", "Masses are in electron masses, at the polar phonons' energy from each band edge, and α is the Fröhlich coupling. The model leaves out short-range forces, which can trap a carrier whatever its α.", "Here k is in the reciprocal vectors of the cell that is given.", "The remaining notes are on the crystal's structure and ground state.", "The gap in r²SCAN+rVV10 is typically 20 to 30% too narrow, by our tests."], "values": {"electron_frohlich_coupling": 3.75, "electron_polaron_binding_meV": 162, "electron_polaron_mass_m_e": 4.4, "hole_frohlich_coupling": 2.57, "hole_polaron_binding_meV": 109, "hole_polaron_mass_m_e": 1.4, "mean_longitudinal_polar_phonon_meV": 41}, "structure": {"cell": {"a": 5.322, "c": 21.064}, "sites": [["Tl", "6c", 0, 0, 0.1248], ["Sb", "6c", 0, 0, 0.3335], ["O", "18f", -0.0001, 0.381, 0.0526]], "relaxed_in": "r²SCAN+rVV10", "starting_structure": "a calculated one from the Materials Project"}, "ground_state": {"method": "r²SCAN+rVV10", "program": "dft", "energy_above_hull_meV_per_atom": 0, "magnetic_order": "none"}, "notes_on_the_results": {"notes": ["ε∞ is 4.24 and ε₀ is 10.6, and 1/ε∞ − 1/ε₀, as a mean over directions, is 0.141. The longitudinal polar modes that screen most lie between 12 and 81 meV. One mean stands for them only roughly.", "Electrons, at a point near k = (0.12, 0, 1.4): the conductivity mass is 1.7, and α uses ⟨√m⟩² = 1.8. Summed over the polar modes, α is 3.75, and with a mean phonon of 41 meV the length √(ħ/2mω) is 7.2 Å. The polaron is bound by 162 meV, and its mass is 4.4. By direction and band, the masses run from about 1.1 to 3.5 or more, so one mass stands for them only roughly.", "Holes, at Γ: the conductivity mass is 0.83, and α uses ⟨√m⟩² = 0.84. Summed over the polar modes, α is 2.57, and with a mean phonon of 41 meV the length √(ħ/2mω) is 10.6 Å. The polaron is bound by 109 meV, and its mass is 1.4."]}, "run_times": {"this_property": ["r²SCAN+rVV10 finite-difference Γ-point phonons with their ground state (10 atoms, 81 k-points): 57 s on 4 vCPUs (AMD EPYC 9R45).", "r²SCAN DFPT permittivity and Born charges with their ground state (10 atoms, 81 k-points, further k-points of its own for the field's response): 16 s on 4 vCPUs (Intel Xeon 6975P-C).", "r²SCAN+rVV10 single point with band energies, 2 runs (10 atoms, 81 k-points): 7 s (bands at 77 k-points) and 18 s (bands at 392 k-points) on 16 vCPUs (Intel Xeon).", "Together these used 12 vCPU-minutes."]}}